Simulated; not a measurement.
{"formula": "Ce7FeBr12", "space_group": "R-3", "property": "band gap", "method": {"name": "HSE06, without phonons or spin–orbit coupling", "program": "dft", "known_error": "In our tests HSE06 gave no result for about one crystal in 500."}, "notes": ["The remaining notes are on the crystal's structure and ground state.", "r²SCAN leaves the 4f electron of trivalent Ce at the Fermi level, which can make an insulator a metal. A partly filled 4f shell has several states in r²SCAN, and a calculation can end in one that is up to 0.1 eV per atom above the lowest.", "Beside the open 4f shell of trivalent Ce, Eu or Yb, the gap in r²SCAN+rVV10 usually opens at the 4f levels, and was 4 to 8 times too narrow in our tests on five oxides.", "r²SCAN+rVV10 can choose the wrong magnetic order, or give one to a crystal that really has none.", "r²SCAN puts the magnetic metals Cr, Fe and Co too low in energy beside many of their compounds, so this crystal's energy above the hull may be too high."], "values": {"band_gap_eV": null}, "structure": {"cell": {"a": 15.012, "c": 10.377}, "sites": [["Ce", "3a", 0, 0, 0], ["Ce", "18f", 0.0422, 0.1631, 0.3452], ["Fe", "3b", 0, 0, 0.5], ["Br", "18f", 0.0217, 0.5875, 0.1607], ["Br", "18f", 0.0495, 0.1874, 0.8411]], "relaxed_in": "r²SCAN+rVV10", "starting_structure": "a calculated one from the Alexandria database"}, "ground_state": {"method": "r²SCAN+rVV10", "program": "dft", "energy_above_hull_meV_per_atom": 16, "band_gap_eV": 0.18, "magnetic_order": "antiferromagnetic", "kind_of_order_is_decided_in_this_method": false}, "notes_on_the_results": {"notes": ["HSE06 gave no result. The electrons did not reach self-consistency.", "The remaining notes are on the crystal's structure and ground state.", "Against the structure on which the magnetic orders were first compared, the lowest one's relaxation shifts atoms by up to 0.05 Å."]}, "run_times": {"this_property": ["HSE06 single point with band energies, with its SCF unconverged, 2 runs (40 atoms, 4 k-points, bands at 6 k-points, spin-polarised): 7.9 to 14 min each on 32 vCPUs (Intel Xeon).", "PBEsol+U single point, with its SCF unconverged, 2 runs (40 atoms, 4 k-points, spin-polarised): 13 to 25 min each on 4 vCPUs (Intel Xeon).", "PBEsol+U single point, with its SCF unconverged (40 atoms, 4 k-points, spin-polarised): 50 min on 16 vCPUs (Intel Xeon).", "HSE06 single point, with its SCF unconverged, 2 runs (40 atoms, 4 k-points, spin-polarised): 11 to 37 min each on 32 vCPUs (Intel Xeon).", "Together these used 53 vCPU-hours."]}}